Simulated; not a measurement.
{"formula": "Rb2NaAsO4", "space_group": "P2_1/m", "property": "relaxed structure and formation energy", "method": {"name": "r²SCAN", "program": "dft", "known_error": "On oxides and halides in our tests, it missed measured formation enthalpies by 0.07 eV per atom and volumes by 1% on average. Its competing phases and elements may have used any of our builds. Put on one zero, their energies agreed within 0.13 meV per atom in nine of ten, but about one magnetic run in fifty ended in another state."}, "notes": ["A learned potential took the relaxation's first steps, and DFT finished it. No distortion of lower symmetry was looked for, except any that an order of spins or orbitals brings, so the crystal may be unstable against one.", "The hull is built from a list of measured and predicted phases of these elements, in the same method. Most of those were relaxed by a learned potential and then loosely by DFT, which in a few left the potential's cell as it was.", "A label such as Rb1 counts that element's sites, in the structure's order.", "The formation energy is relative to bcc Rb, bcc Na, black As (not its usual form) and O₂ molecules.", "Our list of phases has no other structure of this formula, so none was compared.", "The gap in r²SCAN is typically 20 to 30% too narrow, by our tests."], "structure": {"cell": {"a": 5.884, "b": 5.983, "c": 7.928, "beta": 92.35}, "sites": [["Rb", "2e", 0.1581, 0.25, 0.1827], ["Rb", "2e", 0.7007, 0.25, 0.4925], ["Na", "2e", 0.6365, 0.25, 0.9763], ["As", "2e", 0.2133, 0.25, 0.7466], ["O", "2e", 0.2034, 0.25, 0.5329], ["O", "2e", 0.9469, 0.25, 0.8206], ["O", "4f", 0.3581, 0.022, 0.8209]], "relaxed_in": "r²SCAN", "before_relaxation": {"source": "a guess, made by putting other elements into another crystal's structure, and relaxing or resizing it with learned potentials", "space_group": "P2_1/m", "cell": {"a": 5.874, "b": 5.979, "c": 7.938, "beta": 92.48}, "sites": [["Rb", "2e", 0.1618, 0.25, 0.1827], ["Rb", "2e", 0.7002, 0.25, 0.4897], ["Na", "2e", 0.6369, 0.25, 0.9766], ["As", "2e", 0.2109, 0.25, 0.7467], ["O", "2e", 0.2056, 0.25, 0.5331], ["O", "2e", 0.9424, 0.25, 0.8174], ["O", "4f", 0.3546, 0.0217, 0.8225]]}}, "values": {"formation_energy_eV_per_atom": -1.883, "energy_above_hull_meV_per_atom": 0, "cohesive_energy_eV_per_atom": 3.98, "band_gap_eV": 4.4, "gap_is_direct": false, "least_direct_gap_eV": 4.42, "density_g_per_cm3": 3.96, "volume_Å3_per_atom": 17.43, "magnetic_order": "none", "dimensions_of_bonding": 3, "is_polar": false, "nearest_neighbours_Å": {"As–O": 1.69, "Na–O": 2.25, "Rb–O": 2.78}, "neighbours": {"Rb1": "10 O at 2.78 to 3.44 Å and 4 Na (1 at 3.31, 1 at 3.42 and 2 at 3.48 Å)", "Rb2": "9 O (7 at 2.92 to 3.05 and 2 at 3.62 Å)", "Na": "5 O (1 at 2.25, 2 at 2.29 and 2 at 2.43 Å) [NaO₅ square pyramid]", "As": "4 O (1 at 1.69 and 3 at 1.70 Å) [AsO₄ tetrahedron]", "O1": "1 As at 1.69 Å and 5 Rb (1 at 2.78, 2 at 2.96 and 2 at 3.05 Å)", "O2": "1 As at 1.70 Å, 1 Na at 2.25 Å and 4 Rb (1 at 2.92, 2 at 3.05 and 1 at 3.08 Å)", "O3": "1 As at 1.70 Å, 2 Na at 2.29 and 2.43 Å and 5 Rb at 2.98 to 3.62 Å"}, "shortest_distances_of_other_pairs_Å": {"Na–Na": 3.42, "Rb–As": 3.49, "Rb–Rb": 3.72}, "lowest_mixture_of_other_formulas": [{"formula": "Rb3AsO4", "space_group": "Pnma", "share_of_atoms": 0.5, "formation_energy_eV_per_atom": -1.857, "structure_is_by_analogy": true}, {"formula": "RbNa2AsO4", "space_group": "I-42m", "share_of_atoms": 0.5, "formation_energy_eV_per_atom": -1.872, "structure_is_from": "Alexandria"}], "energy_above_that_mixture_meV_per_atom": -19}, "notes_on_the_results": {"notes": ["Through its 5 O, Na shares edges with 2 Na and 1 As, and corners with 3 As. Through its 4 O, As shares an edge with 1 Na, and corners with 3 Na. That count leaves out Rb.", "The relaxed crystal is itself among the listed phases, one built by analogy with a form of Cs₂NaAsO₄.", "No moments survive from a start with parallel spins.", "The band gap is indirect, from the zone-boundary point k = (0.5, 0, −0.5) to Γ. The least direct gap lies at Γ. Here k is in the reciprocal axes of the conventional cell."]}, "run_times": {"relaxation_and_ground_state": ["The learned potential PET-MAD, first guess at the structure, which DFT may not use (16 atoms): 11 s on 4 vCPUs (AMD EPYC).", "r²SCAN single point (16 atoms, 36 k-points, spin-polarised): 36 s on 4 vCPUs (Intel Xeon).", "r²SCAN single point (16 atoms, 150 k-points): 8 s on 16 vCPUs (AMD EPYC).", "r²SCAN relaxation (16 atoms, 36 k-points, 4 steps): 9 s on 16 vCPUs (AMD EPYC).", "r²SCAN single point with band energies (16 atoms, 36 k-points, bands at 97 k-points): 10 s on 16 vCPUs (AMD EPYC).", "r²SCAN single point with band energies (16 atoms, 36 k-points, bands at 22 k-points): 12 s on 4 vCPUs (AMD EPYC).", "Together these used 11 vCPU-minutes."]}}